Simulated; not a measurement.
{"material": "Ti₂Ga on AlSb(001)", "family": "metallic compounds on III–V and II–VI semiconductors", "design": {"semiconductor": "AlSb", "face": "(001)", "contact": "Ti2Ga"}, "name": "Ti₂Ga on AlSb(001)", "semiconductor": "AlSb", "semiconductor_face": "(001)", "contact": "Ti2Ga", "contact_structure": "relaxed from COD 1522382", "contact_space_group": "P6_3/mmc", "spin": "none, so any magnetic order is left out", "terminating_element": null, "segregated_element": null, "method": "Periodic cells of alternating semiconductor and contact, each with two interfaces and its own orientation of the contact, which takes the strain. The learned potential PET-MAD chose each cell's endings and arrangement. Our DFT code then relaxed all but the semiconductor's middle in r²SCAN (PAW, 480 eV). A barrier joins r²SCAN's Fermi level to the bulk's HSE06 band edges through the electrostatic potential in that middle, with spin–orbit coupling in the valence edge. It and the interface energy are means of the cell's two interfaces. The interface energy is against the bulk semiconductor and the strained contact, whose strain energy is the learned potential's, at the chemical potentials given, and against the pure element for any added atoms. A relaxation has settled once its forces are under 0.12 eV/Å and the next step promises under 0.03 eV, or once they are under 0.35 eV/Å and two steps have gained under 0.03 eV.", "check_against_measurements": {"summary": "This method failed its comparison with measurements on such contacts. Against 47 published barriers of cleanly laid contacts on III–V crystals, nearly all pure metals and two on an antimony-covered face, it was 0.30 eV off (root mean square), and 0.19 eV too low on average. The difference between two contacts on one crystal was 0.22 eV off, which is worse than the 0.17 eV of predicting none, though the difference between two semiconductors under one metal did beat that. These compounds, the ordered alloys and interface energies are unchecked. So these values are this method's, and aren't known to be a real contact's.", "properties": {}}, "notes": ["every interface is clean and at 0 K; the search lets the outer 3 to 4 Å of each crystal mix, which for a reactive metal can take up most or all of the contact, as that may be only 11 Å thick", "the search is short and can miss the lowest arrangement, and the barriers have no image lowering or band bending", "the k-mesh is shifted to leave out the zone's centre, so states at a band's very edge aren't sampled; a negative barrier means that the Fermi level lies in the band, and its size is rough", "VASP supplied the band edges' small steps from the k-mesh to the true extrema, and the spin–orbit shift"], "caution": "Some of these results are doubtful; see the notes after them.", "electron_barrier_eV": 1.0, "hole_barrier_eV": 0.57, "hse06_band_gap_eV": 1.57, "interface_energy_J_per_m2": 0.65, "values_are": "means over the cells", "cells_without_a_result": 0, "barrier_standard_error_eV": 0.13, "barrier_standard_error_is": "from these cells' scatter", "chemical_potentials_against_the_elements_eV": {"Al": -0.27, "Sb": -0.27, "Ti": -0.35, "Ga": -0.69}, "cells": [{"contact_face": "(10-11)", "contact_strains_percent": [-2.2, -2.9], "area_angstrom2": 114.6, "formula": "Al49Ga32Sb54Ti78", "electron_barrier_eV": 1.13, "hole_barrier_eV": 0.44, "interface_energy_J_per_m2": 0.53, "rough_electron_barriers_at_the_semiconductors_upper_and_lower_faces_from_the_field_in_its_middle_eV": [1.06, 1.2], "k_mesh": [4, 2, 1], "largest_force_eV_per_angstrom": 0.108, "relaxation_settled": true, "thickest_mixed_layer_angstrom": 0.5, "contact_atoms": 110, "contact_atoms_over_3.6_angstrom_from_the_semiconductors": 75, "structure_from_the_learned_potential": {"lattice_angstrom": [[8.74, 0.0, 0.0], [0.0, 13.11, 0.0], [2.086, -1.786, 40.822]], "species": ["Ti", "Ti", "Ti", "Ti", "Ga", "Ga", "Ga", "Ga", "Ti", "Ti", "Ti", "Ti", "Ga", "Ga", "Ga", "Ga", "Ti", "Ti", "Ti", "Ti", "Ti", "Ti", "Ti", "Ti", "Ti", "Ti", "Ti", "Ti", "Ti", "Sb", "Sb", "Al", "Al", "Sb", "Sb", "Al", "Al", "Sb", "Sb", "Al", "Al", "Sb", "Sb", "Sb", "Sb", "Sb", "Sb", "Al", "Al", "Al", "Al", "Al", "Al", "Sb", "Sb", "Sb", "Sb", "Sb", "Sb", "Al", "Al", "Al", "Al", "Al", "Al", "Sb", "Sb", "Sb", "Sb", "Sb", "Sb", "Al", "Al", "Al", "Al", "Al", "Al", "Sb", "Sb", "Sb", "Sb", "Sb", "Sb", "Al", "Al", "Al", "Al", "Al", "Al", "Sb", "Sb", "Sb", "Sb", "Sb", "Sb", "Al", "Al", "Al", "Al", "Al", "Al", "Sb", "Sb", "Sb", "Sb", "Sb", "Sb", "Al", "Al", "Al", "Al", "Al", "Al", "Sb", "Sb", "Sb", "Sb", "Sb", "Sb", "Al", "Al", "Al", "Al", "Sb", "Al", "Sb", "Sb", "Al", "Sb", "Sb", "Ti", "Sb", "Al", "Ti", "Ti", "Ti", "Ti", "Ti", "Ti", "Ti", "Ti", "Ti", "Ti", "Ti", "Ti", "Ga", "Ti", "Ga", "Ga", "Ga", "Ti", "Ti", "Ti", "Ga", "Ga", "Ga", "Ga", "Ti", "Ti", "Ti", "Ti", "Ti", "Ti", "Ti", "Ti", "Ti", "Ti", "Ti", "Ti", "Ga", "Ga", "Ga", "Ga", "Ti", "Ti", "Ti", "Ti", "Ga", "Ga", "Ga", "Ga", "Ti", "Ti", "Ti", "Ti", "Ti", "Ti", "Ti", "Ti", "Ti", "Ti", "Ti", "Ti", "Ga", "Ga", "Ga", "Ga", "Ti", "Ti", "Ti", "Ti", "Ga", "Ga", "Ga", "Ga", "Ti", "Ti", "Ti", "Ti", "Ti", "Ti", "Ti", "Ti"], "cartesian_positions_angstrom": [[4.363, 12.603, -17.599], [-0.001, 12.602, -17.599], [6.552, 6.013, -17.556], [2.179, 6.005, -17.555], [4.364, 6.775, -16.401], [8.739, 6.776, -16.399], [6.553, 0.07, -16.347], [2.182, 0.107, -16.35], [2.182, 8.595, -16.299], [6.551, 8.597, -16.215], [4.356, 1.982, -16.142], [0.008, 1.983, -16.139], [4.368, 10.462, -16.109], [8.734, 10.461, -16.108], [2.182, 3.822, -16.075], [6.551, 3.876, -15.891], [4.264, 4.518, -14.728], [0.097, 4.52, -14.731], [6.547, 6.44, -14.643], [6.55, 10.934, -14.625], [2.181, 10.918, -14.626], [2.182, 6.503, -14.6], [0.037, 12.879, -14.499], [4.326, 12.88, -14.499], [4.306, 8.552, -14.389], [0.064, 8.553, -14.389], [6.551, 1.716, -14.373], [2.187, 1.806, -14.365], [6.553, 4.316, -12.839], [0.019, 2.307, -12.838], [4.347, 2.308, -12.827], [6.555, 8.639, -12.746], [2.177, 4.397, -12.716], [4.457, 6.382, -12.641], [8.639, 6.383, -12.644], [2.184, 8.635, -12.588], [6.556, 12.713, -12.547], [0.018, 10.726, -12.465], [4.343, 10.726, -12.464], [2.185, 12.689, -12.413], [6.55, 2.297, -11.081], [6.553, 4.954, -10.022], [6.553, 8.115, -10.025], [2.178, 0.712, -10.025], [2.184, 4.934, -9.996], [2.184, 7.947, -9.954], [6.551, 13.082, -9.885], [4.389, 8.623, -8.562], [8.714, 8.624, -8.563], [4.236, 0.006, -8.526], [0.12, 0.004, -8.525], [8.72, 4.449, -8.49], [4.386, 4.45, -8.491], [4.381, 2.207, -6.975], [4.374, 6.56, -6.873], [4.351, 10.877, -7.029], [-0.008, 2.206, -6.974], [-0.002, 6.561, -6.873], [0.02, 10.875, -7.028], [6.555, 10.925, -5.408], [6.555, 2.185, -5.408], [6.555, 6.555, -5.408], [2.185, 10.925, -5.408], [2.185, 2.185, -5.408], [2.185, 6.555, -5.408], [6.555, 0.0, -3.863], [6.555, 4.37, -3.863], [6.555, 8.74, -3.863], [2.185, 0.0, -3.863], [2.185, 4.37, -3.863], [2.185, 8.74, -3.863], [0.0, 8.74, -2.318], [0.0, 13.11, -2.318], [0.0, 4.37, -2.318], [4.37, 8.74, -2.318], [4.37, 13.11, -2.318], [4.37, 4.37, -2.318], [0.0, 10.925, -0.772], [0.0, 2.185, -0.772], [0.0, 6.555, -0.772], [4.37, 10.925, -0.772], [4.37, 2.185, -0.772], [4.37, 6.555, -0.772], [2.185, 6.555, 0.772], [2.185, 10.925, 0.772], [2.185, 2.185, 0.772], [6.555, 6.555, 0.772], [6.555, 10.925, 0.772], [6.555, 2.185, 0.772], [2.185, 8.74, 2.318], [2.185, 0.0, 2.318], [2.185, 4.37, 2.318], [6.555, 8.74, 2.318], [6.555, 0.0, 2.318], [6.555, 4.37, 2.318], [4.37, 4.37, 3.863], [4.37, 8.74, 3.863], [4.37, 13.11, 3.863], [0.0, 4.37, 3.863], [0.0, 8.74, 3.863], [0.0, 13.11, 3.863], [4.37, 6.555, 5.408], [4.37, 10.925, 5.408], [4.37, 2.185, 5.408], [0.0, 6.555, 5.408], [0.0, 10.925, 5.408], [0.0, 2.185, 5.408], [6.533, 2.169, 6.965], [6.531, 6.552, 6.971], [6.544, 10.908, 6.954], [2.196, 2.236, 6.955], [2.201, 6.633, 6.952], [2.188, 10.808, 6.943], [2.632, 4.434, 8.438], [2.153, 13.078, 8.376], [2.676, 8.732, 8.516], [6.502, 13.081, 8.519], [6.58, 8.731, 8.522], [6.4, 4.362, 8.528], [0.171, 4.38, 9.285], [0.296, 8.702, 9.526], [8.743, 0.001, 9.95], [4.267, 13.067, 9.997], [8.722, 6.446, 11.174], [6.293, 8.827, 11.212], [0.066, 2.401, 11.215], [4.111, 2.36, 11.233], [6.319, 4.335, 11.297], [4.107, 10.704, 11.326], [0.001, 10.751, 11.338], [2.148, 4.428, 11.338], [4.219, 6.412, 11.658], [6.454, 12.838, 11.922], [0.122, 0.092, 12.913], [4.082, 0.107, 12.96], [6.583, 6.674, 13.026], [1.934, 6.772, 13.08], [6.509, 2.218, 13.167], [8.619, 8.699, 13.217], [8.544, 4.301, 13.276], [4.246, 8.728, 13.311], [2.045, 2.281, 13.299], [2.066, 10.688, 13.38], [6.478, 10.542, 13.408], [4.321, 4.085, 13.418], [2.059, 4.718, 14.633], [6.472, -0.003, 14.684], [8.644, 11.295, 14.73], [4.267, 11.284, 14.726], [6.457, 4.719, 14.764], [4.267, 6.573, 14.832], [2.071, 0.009, 14.9], [8.62, 6.588, 15.002], [8.63, 1.842, 14.988], [4.282, 1.811, 15.003], [2.068, 8.452, 15.044], [6.446, 8.376, 15.063], [6.446, 2.522, 16.213], [2.092, 2.562, 16.224], [4.272, 9.118, 16.235], [8.616, 9.142, 16.24], [2.082, 10.988, 16.518], [6.449, 10.985, 16.481], [4.243, 4.408, 16.464], [8.654, 4.394, 16.482], [8.612, 12.854, 16.765], [4.293, 12.851, 16.751], [2.089, 6.271, 16.731], [6.431, 6.27, 16.795], [2.084, 0.444, 17.882], [6.452, 0.458, 17.911], [4.25, 7.0, 17.885], [8.644, 6.989, 17.888], [4.263, 2.268, 18.113], [8.64, 2.272, 18.111], [6.454, 8.826, 18.108], [2.07, 8.834, 18.103], [8.634, 10.661, 18.36], [4.269, 10.657, 18.352], [2.081, 4.09, 18.348], [6.45, 4.07, 18.34], [2.081, 11.397, 19.49], [6.449, 11.4, 19.483], [4.27, 4.816, 19.48], [8.629, 4.808, 19.491], [4.262, 0.123, 19.75], [8.638, 0.122, 19.757], [6.448, 6.666, 19.737], [2.079, 6.669, 19.731], [2.082, 1.964, 20.006], [6.449, 1.971, 20.017], [4.265, 8.517, 19.989], [8.634, 8.511, 19.993], [4.264, 2.685, 21.157], [8.639, 2.68, 21.167], [6.453, 9.267, 21.105], [2.079, 9.264, 21.106], [6.446, 4.514, 21.385], [2.084, 4.515, 21.378], [8.635, 11.075, 21.367], [4.266, 11.072, 21.361], [2.061, 12.92, 21.606], [6.472, 12.921, 21.605], [4.265, 6.341, 21.581], [8.638, 6.336, 21.584], [4.266, 0.46, 22.744], [8.636, 0.484, 22.839], [6.456, 7.082, 22.691], [2.075, 7.08, 22.692], [6.474, 2.369, 23.032], [2.056, 2.368, 23.03], [8.635, 8.922, 22.956], [4.265, 8.933, 22.95]]}, "structure_relaxed_in_r2scan": {"lattice_angstrom": [[8.74, 0.0, 0.0], [0.0, 13.11, 0.0], [2.081, -1.832, 40.822]], "species": ["Ti", "Ti", "Ti", "Ti", "Ga", "Ga", "Ga", "Ga", "Ti", "Ti", "Ti", "Ti", "Ga", "Ga", "Ga", "Ga", "Ti", "Ti", "Ti", "Ti", "Ti", "Ti", "Ti", "Ti", "Ti", "Ti", "Ti", "Ti", "Ti", "Sb", "Sb", "Al", "Al", "Sb", "Sb", "Al", "Al", "Sb", "Sb", "Al", "Al", "Sb", "Sb", "Sb", "Sb", "Sb", "Sb", "Al", "Al", "Al", "Al", "Al", "Al", "Sb", "Sb", "Sb", "Sb", "Sb", "Sb", "Al", "Al", "Al", "Al", "Al", "Al", "Sb", "Sb", "Sb", "Sb", "Sb", "Sb", "Al", "Al", "Al", "Al", "Al", "Al", "Sb", "Sb", "Sb", "Sb", "Sb", "Sb", "Al", "Al", "Al", "Al", "Al", "Al", "Sb", "Sb", "Sb", "Sb", "Sb", "Sb", "Al", "Al", "Al", "Al", "Al", "Al", "Sb", "Sb", "Sb", "Sb", "Sb", "Sb", "Al", "Al", "Al", "Al", "Al", "Al", "Sb", "Sb", "Sb", "Sb", "Sb", "Sb", "Al", "Al", "Al", "Al", "Sb", "Al", "Sb", "Sb", "Al", "Sb", "Sb", "Ti", "Sb", "Al", "Ti", "Ti", "Ti", "Ti", "Ti", "Ti", "Ti", "Ti", "Ti", "Ti", "Ti", "Ti", "Ga", "Ti", "Ga", "Ga", "Ga", "Ti", "Ti", "Ti", "Ga", "Ga", "Ga", "Ga", "Ti", "Ti", "Ti", "Ti", "Ti", "Ti", "Ti", "Ti", "Ti", "Ti", "Ti", "Ti", "Ga", "Ga", "Ga", "Ga", "Ti", "Ti", "Ti", "Ti", "Ga", "Ga", "Ga", "Ga", "Ti", "Ti", "Ti", "Ti", "Ti", "Ti", "Ti", "Ti", "Ti", "Ti", "Ti", "Ti", "Ga", "Ga", "Ga", "Ga", "Ti", "Ti", "Ti", "Ti", "Ga", "Ga", "Ga", "Ga", "Ti", "Ti", "Ti", "Ti", "Ti", "Ti", "Ti", "Ti"], "cartesian_positions_angstrom": [[4.354, 12.635, -17.651], [0.013, 12.636, -17.651], [6.551, 6.019, -17.57], [2.184, 6.022, -17.57], [4.368, 6.784, -16.406], [8.737, 6.783, -16.408], [6.554, 0.045, -16.356], [2.183, 0.095, -16.335], [2.183, 8.572, -16.267], [6.553, 8.603, -16.291], [4.351, 1.98, -16.128], [0.014, 1.98, -16.126], [4.364, 10.497, -16.114], [8.74, 10.498, -16.114], [2.182, 3.843, -16.081], [6.552, 3.899, -15.891], [4.271, 4.489, -14.74], [0.093, 4.49, -14.74], [6.552, 6.463, -14.624], [6.552, 10.835, -14.56], [2.182, 10.836, -14.544], [2.181, 6.504, -14.62], [0.027, 12.873, -14.498], [4.339, 12.873, -14.498], [4.389, 8.576, -14.407], [-0.024, 8.576, -14.407], [6.551, 1.71, -14.408], [2.184, 1.838, -14.377], [6.552, 4.303, -12.811], [-0.008, 2.273, -12.864], [4.373, 2.276, -12.858], [6.552, 8.592, -12.668], [2.182, 4.386, -12.736], [4.464, 6.354, -12.64], [8.639, 6.354, -12.639], [2.183, 8.576, -12.698], [6.552, 12.708, -12.563], [0.008, 10.737, -12.4], [4.355, 10.736, -12.4], [2.182, 12.729, -12.442], [6.551, 2.3, -11.064], [6.554, 4.979, -10.023], [6.554, 8.143, -9.988], [2.182, 0.719, -10.031], [2.184, 4.957, -10.01], [2.184, 7.968, -10.009], [6.553, 13.073, -9.903], [4.364, 8.631, -8.544], [8.744, 8.631, -8.544], [4.232, 0.003, -8.532], [0.133, 0.002, -8.531], [8.722, 4.446, -8.492], [4.386, 4.446, -8.492], [4.377, 2.202, -6.976], [4.371, 6.558, -6.874], [4.35, 10.884, -7.021], [-0.008, 2.202, -6.976], [-0.001, 6.558, -6.874], [0.019, 10.883, -7.02], [6.555, 10.925, -5.408], [6.555, 2.185, -5.408], [6.555, 6.555, -5.408], [2.185, 10.925, -5.408], [2.185, 2.185, -5.408], [2.185, 6.555, -5.408], [6.555, 0.0, -3.863], [6.555, 4.37, -3.863], [6.555, 8.74, -3.863], [2.185, 0.0, -3.863], [2.185, 4.37, -3.863], [2.185, 8.74, -3.863], [0.0, 8.74, -2.318], [0.0, 13.11, -2.318], [0.0, 4.37, -2.318], [4.37, 8.74, -2.318], [4.37, 13.11, -2.318], [4.37, 4.37, -2.318], [0.0, 10.925, -0.772], [0.0, 2.185, -0.772], [0.0, 6.555, -0.772], [4.37, 10.925, -0.772], [4.37, 2.185, -0.772], [4.37, 6.555, -0.772], [2.185, 6.555, 0.772], [2.185, 10.925, 0.772], [2.185, 2.185, 0.772], [6.555, 6.555, 0.772], [6.555, 10.925, 0.772], [6.555, 2.185, 0.772], [2.185, 8.74, 2.318], [2.185, 0.0, 2.318], [2.185, 4.37, 2.318], [6.555, 8.74, 2.318], [6.555, 0.0, 2.318], [6.555, 4.37, 2.318], [4.37, 4.37, 3.863], [4.37, 8.74, 3.863], [4.37, 13.11, 3.863], [0.0, 4.37, 3.863], [0.0, 8.74, 3.863], [0.0, 13.11, 3.863], [4.37, 6.555, 5.408], [4.37, 10.925, 5.408], [4.37, 2.185, 5.408], [0.0, 6.555, 5.408], [0.0, 10.925, 5.408], [0.0, 2.185, 5.408], [6.541, 2.198, 6.959], [6.536, 6.549, 6.97], [6.548, 10.898, 6.944], [2.195, 2.244, 6.971], [2.197, 6.629, 6.958], [2.191, 10.806, 6.951], [2.624, 4.438, 8.478], [2.154, 13.082, 8.411], [2.722, 8.721, 8.519], [6.513, 13.094, 8.472], [6.572, 8.73, 8.526], [6.401, 4.374, 8.552], [0.164, 4.42, 9.34], [0.323, 8.712, 9.466], [8.718, -0.021, 9.956], [4.304, 13.075, 9.99], [8.718, 6.521, 11.195], [6.286, 8.86, 11.213], [0.086, 2.391, 11.212], [4.102, 2.367, 11.224], [6.302, 4.352, 11.32], [4.109, 10.728, 11.328], [0.018, 10.733, 11.33], [2.153, 4.474, 11.452], [4.223, 6.424, 11.676], [6.453, 12.847, 11.946], [0.137, 0.086, 12.92], [4.064, 0.108, 12.986], [6.567, 6.712, 13.033], [1.951, 6.845, 13.078], [6.539, 2.222, 13.194], [8.611, 8.708, 13.27], [8.504, 4.364, 13.224], [4.268, 8.748, 13.313], [2.035, 2.263, 13.288], [2.063, 10.684, 13.37], [6.482, 10.558, 13.44], [4.321, 4.088, 13.41], [2.038, 4.725, 14.578], [6.457, -0.004, 14.771], [8.64, 11.284, 14.738], [4.263, 11.271, 14.738], [6.449, 4.734, 14.754], [4.257, 6.582, 14.813], [2.066, 0.027, 14.884], [8.61, 6.602, 14.978], [8.635, 1.844, 14.994], [4.273, 1.822, 15.021], [2.074, 8.476, 15.066], [6.442, 8.383, 15.093], [6.446, 2.538, 16.215], [2.089, 2.565, 16.246], [4.272, 9.114, 16.267], [8.619, 9.135, 16.27], [2.077, 10.976, 16.543], [6.445, 10.988, 16.499], [4.232, 4.408, 16.478], [8.659, 4.398, 16.452], [8.634, 12.836, 16.758], [4.269, 12.836, 16.748], [2.09, 6.258, 16.712], [6.425, 6.262, 16.79], [2.081, 0.441, 17.886], [6.45, 0.444, 17.876], [4.241, 6.985, 17.883], [8.645, 6.969, 17.878], [4.264, 2.267, 18.096], [8.636, 2.268, 18.096], [6.45, 8.818, 18.118], [2.072, 8.827, 18.107], [8.633, 10.651, 18.382], [4.262, 10.648, 18.375], [2.074, 4.091, 18.357], [6.451, 4.068, 18.347], [2.078, 11.41, 19.502], [6.448, 11.408, 19.491], [4.269, 4.82, 19.481], [8.627, 4.814, 19.501], [4.268, 0.124, 19.742], [8.634, 0.119, 19.758], [6.444, 6.65, 19.735], [2.079, 6.65, 19.732], [2.08, 1.951, 19.988], [6.448, 1.949, 19.99], [4.262, 8.485, 19.986], [8.634, 8.476, 19.98], [4.263, 2.667, 21.142], [8.635, 2.659, 21.149], [6.45, 9.247, 21.08], [2.077, 9.247, 21.082], [6.448, 4.492, 21.391], [2.079, 4.495, 21.391], [8.632, 11.06, 21.367], [4.266, 11.059, 21.348], [2.057, 12.924, 21.61], [6.472, 12.921, 21.606], [4.262, 6.317, 21.588], [8.634, 6.324, 21.598], [4.266, 0.437, 22.755], [8.633, 0.468, 22.856], [6.44, 7.081, 22.703], [2.088, 7.082, 22.702], [6.477, 2.342, 23.022], [2.05, 2.344, 23.024], [8.634, 8.911, 22.938], [4.264, 8.917, 22.956]]}}, {"contact_face": "(10-11)", "contact_strains_percent": [3.0, 2.3], "area_angstrom2": 95.5, "formula": "Al37Ga24Sb39Ti58", "electron_barrier_eV": 0.87, "hole_barrier_eV": 0.7, "interface_energy_J_per_m2": 0.77, "rough_electron_barriers_at_the_semiconductors_upper_and_lower_faces_from_the_field_in_its_middle_eV": [1.07, 0.68], "depth_of_the_deepest_atom_whose_bonding_differs_from_the_bulks_angstrom": 4.6, "k_mesh": [4, 4, 1], "largest_force_eV_per_angstrom": 0.087, "relaxation_settled": true, "thickest_mixed_layer_angstrom": 1.5, "contact_atoms": 82, "contact_atoms_over_3.6_angstrom_from_the_semiconductors": 51, "structure_from_the_learned_potential": {"lattice_angstrom": [[4.37, 8.74, 0.0], [-8.74, 4.37, 0.0], [5.428, 0.848, 36.902]], "species": ["Ti", "Ti", "Ti", "Ga", "Ga", "Ga", "Ti", "Ti", "Ti", "Ga", "Ga", "Ga", "Ti", "Ti", "Ti", "Ti", "Ti", "Ti", "Ti", "Ti", "Ti", "Sb", "Sb", "Sb", "Ti", "Sb", "Sb", "Al", "Al", "Al", "Al", "Al", "Al", "Sb", "Sb", "Sb", "Sb", "Sb", "Al", "Al", "Al", "Al", "Al", "Sb", "Sb", "Sb", "Sb", "Sb", "Al", "Al", "Al", "Al", "Al", "Sb", "Sb", "Sb", "Sb", "Sb", "Al", "Al", "Al", "Al", "Al", "Sb", "Sb", "Sb", "Sb", "Sb", "Al", "Al", "Al", "Al", "Al", "Sb", "Sb", "Sb", "Sb", "Sb", "Al", "Al", "Al", "Al", "Al", "Sb", "Sb", "Sb", "Sb", "Sb", "Al", "Sb", "Al", "Sb", "Al", "Al", "Ti", "Sb", "Sb", "Al", "Ti", "Ti", "Al", "Ti", "Ti", "Ti", "Ti", "Ti", "Ti", "Ga", "Ga", "Ga", "Ti", "Ti", "Ti", "Ga", "Ga", "Ga", "Ti", "Ti", "Ti", "Ti", "Ti", "Ti", "Ti", "Ti", "Ti", "Ga", "Ga", "Ga", "Ti", "Ti", "Ti", "Ga", "Ga", "Ga", "Ti", "Ti", "Ti", "Ti", "Ti", "Ti", "Ti", "Ti", "Ti", "Ga", "Ga", "Ga", "Ti", "Ti", "Ti", "Ga", "Ga", "Ga", "Ti", "Ti", "Ti", "Ti", "Ti", "Ti"], "cartesian_positions_angstrom": [[-2.207, 1.572, -14.626], [-3.681, 5.895, -14.64], [-5.117, 10.336, -14.594], [-5.073, 7.893, -13.672], [-3.679, 3.487, -13.57], [2.17, 7.909, -13.506], [1.119, 5.145, -13.341], [-0.392, 9.466, -13.293], [-6.213, 4.997, -13.254], [-1.61, 6.698, -13.181], [-2.945, 10.987, -13.099], [-0.06, 2.082, -12.974], [-1.396, 4.251, -12.239], [-3.129, 8.544, -11.978], [-2.613, 1.544, -11.781], [-3.972, 5.824, -11.8], [-5.544, 10.164, -11.721], [-6.582, 7.33, -11.708], [-4.2, 12.818, -11.636], [0.402, 7.269, -11.616], [-5.287, 3.065, -11.473], [0.826, 4.867, -10.423], [-0.979, 9.342, -10.397], [-6.403, 5.216, -10.087], [-0.328, 2.107, -10.111], [-2.763, 3.793, -9.949], [2.4, 8.317, -9.86], [-3.51, 10.555, -9.976], [-4.497, 7.893, -9.82], [-8.444, 4.197, -8.471], [0.314, 8.642, -8.236], [-0.647, 4.29, -8.305], [-4.613, 4.386, -8.166], [-4.371, 2.124, -6.83], [-4.382, 6.786, -7.085], [-4.246, 10.702, -7.082], [-0.012, 2.083, -6.965], [-0.042, 6.442, -6.878], [2.185, 6.555, -5.408], [-2.185, 2.185, -5.408], [-2.185, 6.555, -5.408], [-2.185, 10.925, -5.408], [-6.555, 6.555, -5.408], [2.185, 8.74, -3.863], [-2.185, 4.37, -3.863], [-2.185, 8.74, -3.863], [-6.555, 4.37, -3.863], [2.185, 4.37, -3.863], [-4.37, 8.74, -2.318], [0.0, 0.0, -2.318], [0.0, 4.37, -2.318], [0.0, 8.74, -2.318], [-4.37, 4.37, -2.318], [-4.37, 10.925, -0.772], [0.0, 2.185, -0.772], [0.0, 6.555, -0.772], [-4.37, 2.185, -0.772], [-4.37, 6.555, -0.772], [-2.185, 6.555, 0.772], [-2.185, 10.925, 0.772], [-6.555, 6.555, 0.772], [2.185, 6.555, 0.772], [-2.185, 2.185, 0.772], [-2.185, 8.74, 2.318], [-6.555, 4.37, 2.318], [2.185, 4.37, 2.318], [2.185, 8.74, 2.318], [-2.185, 4.37, 2.318], [0.0, 4.37, 3.863], [0.0, 8.74, 3.863], [-4.37, 4.37, 3.863], [-4.37, 8.74, 3.863], [-4.37, 13.11, 3.863], [0.0, 6.555, 5.408], [-4.37, 2.185, 5.408], [-4.37, 6.555, 5.408], [-4.37, 10.925, 5.408], [0.0, 2.185, 5.408], [-6.564, 6.608, 6.941], [2.126, 6.571, 6.974], [-2.182, 2.236, 6.876], [-2.133, 6.59, 7.049], [-2.17, 10.854, 7.024], [-1.512, 4.292, 8.422], [-6.212, 4.394, 8.416], [1.525, 4.376, 8.447], [1.971, 8.86, 8.438], [-1.887, 8.73, 8.768], [0.086, 0.236, 9.41], [-3.934, 7.561, 10.636], [-2.494, 3.133, 10.711], [-4.921, 11.21, 10.821], [0.775, 9.083, 10.999], [-5.066, 4.354, 11.04], [-6.473, 8.894, 11.141], [-0.104, 6.052, 11.3], [-7.641, 6.326, 11.316], [-1.874, 10.456, 11.388], [-1.594, 8.028, 12.35], [-7.454, 3.793, 12.511], [-0.51, 3.679, 12.631], [-2.84, 5.285, 12.612], [-1.38, 0.932, 12.622], [-3.954, 2.447, 12.794], [-4.238, 9.512, 12.848], [-5.301, 6.715, 12.927], [2.007, 7.011, 12.955], [1.957, 4.426, 13.95], [0.407, 8.795, 14.05], [-5.36, 4.354, 14.089], [-2.09, 10.323, 14.228], [-0.673, 5.994, 14.25], [0.754, 1.618, 14.256], [-3.156, 7.546, 14.488], [-4.614, 11.892, 14.536], [-1.904, 3.134, 14.582], [2.595, 9.445, 15.487], [-3.243, 5.141, 15.516], [-4.644, 9.469, 15.606], [1.505, 6.664, 15.772], [-4.352, 2.304, 15.803], [-5.794, 6.717, 15.756], [0.394, 3.901, 16.049], [-1.068, 8.245, 16.097], [-6.905, 3.895, 16.103], [-1.064, 5.825, 17.1], [-2.492, 10.207, 17.116], [0.39, 1.474, 17.088], [-3.609, 7.4, 17.369], [3.659, 7.413, 17.368], [-2.174, 3.031, 17.343], [-6.193, 8.976, 17.629], [1.105, 8.984, 17.61], [-4.724, 4.613, 17.621], [1.098, 6.555, 18.647], [-0.339, 10.933, 18.664], [-6.176, 6.548, 18.649], [-1.462, 8.129, 18.945], [-7.287, 3.758, 18.931], [-0.003, 3.756, 18.904], [-2.573, 5.322, 19.177], [-4.023, 9.698, 19.174], [-1.107, 0.968, 19.17], [-4.002, 7.262, 20.21], [3.271, 7.286, 20.201], [-2.549, 2.912, 20.212], [2.154, 4.47, 20.455], [0.714, 8.864, 20.451], [-5.116, 4.482, 20.501], [-0.424, 6.066, 20.734], [-1.841, 10.407, 20.735], [-7.683, 6.057, 20.734], [-1.869, 7.982, 21.844], [-3.281, 12.374, 21.769], [-0.376, 3.646, 21.763], [-4.416, 9.551, 21.956], [-1.504, 0.865, 22.013], [-2.96, 5.174, 22.091]]}, "structure_relaxed_in_r2scan": {"lattice_angstrom": [[4.37, 8.74, 0.0], [-8.74, 4.37, 0.0], [5.479, 0.84, 36.897]], "species": ["Ti", "Ti", "Ti", "Ga", "Ga", "Ga", "Ti", "Ti", "Ti", "Ga", "Ga", "Ga", "Ti", "Ti", "Ti", "Ti", "Ti", "Ti", "Ti", "Ti", "Ti", "Sb", "Sb", "Sb", "Ti", "Sb", "Sb", "Al", "Al", "Al", "Al", "Al", "Al", "Sb", "Sb", "Sb", "Sb", "Sb", "Al", "Al", "Al", "Al", "Al", "Sb", "Sb", "Sb", "Sb", "Sb", "Al", "Al", "Al", "Al", "Al", "Sb", "Sb", "Sb", "Sb", "Sb", "Al", "Al", "Al", "Al", "Al", "Sb", "Sb", "Sb", "Sb", "Sb", "Al", "Al", "Al", "Al", "Al", "Sb", "Sb", "Sb", "Sb", "Sb", "Al", "Al", "Al", "Al", "Al", "Sb", "Sb", "Sb", "Sb", "Sb", "Al", "Sb", "Al", "Sb", "Al", "Al", "Ti", "Sb", "Sb", "Al", "Ti", "Ti", "Al", "Ti", "Ti", "Ti", "Ti", "Ti", "Ti", "Ga", "Ga", "Ga", "Ti", "Ti", "Ti", "Ga", "Ga", "Ga", "Ti", "Ti", "Ti", "Ti", "Ti", "Ti", "Ti", "Ti", "Ti", "Ga", "Ga", "Ga", "Ti", "Ti", "Ti", "Ga", "Ga", "Ga", "Ti", "Ti", "Ti", "Ti", "Ti", "Ti", "Ti", "Ti", "Ti", "Ga", "Ga", "Ga", "Ti", "Ti", "Ti", "Ga", "Ga", "Ga", "Ti", "Ti", "Ti", "Ti", "Ti", "Ti"], "cartesian_positions_angstrom": [[-2.253, 1.574, -14.612], [-3.709, 5.912, -14.624], [-5.159, 10.341, -14.61], [-5.109, 7.902, -13.674], [-3.697, 3.505, -13.555], [2.165, 7.923, -13.497], [1.114, 5.162, -13.337], [-0.399, 9.487, -13.288], [-6.192, 5.007, -13.233], [-1.593, 6.699, -13.17], [-2.974, 10.996, -13.078], [-0.068, 2.074, -12.98], [-1.367, 4.264, -12.218], [-3.124, 8.533, -12.008], [-2.637, 1.533, -11.797], [-3.961, 5.84, -11.798], [-5.559, 10.178, -11.762], [-6.604, 7.357, -11.696], [-4.178, 12.849, -11.579], [0.415, 7.271, -11.586], [-5.308, 3.062, -11.464], [0.854, 4.898, -10.4], [-1.004, 9.34, -10.408], [-6.372, 5.252, -10.102], [-0.303, 2.122, -10.109], [-2.747, 3.788, -9.956], [2.384, 8.345, -9.855], [-3.452, 10.589, -10.075], [-4.432, 7.9, -9.825], [-8.422, 4.142, -8.544], [0.282, 8.637, -8.255], [-0.624, 4.268, -8.283], [-4.621, 4.387, -8.201], [-4.372, 2.125, -6.839], [-4.368, 6.773, -7.085], [-4.272, 10.699, -7.07], [-0.008, 2.039, -6.974], [-0.042, 6.438, -6.87], [2.185, 6.555, -5.408], [-2.185, 2.185, -5.408], [-2.185, 6.555, -5.408], [-2.185, 10.925, -5.408], [-6.555, 6.555, -5.408], [2.185, 8.74, -3.863], [-2.185, 4.37, -3.863], [-2.185, 8.74, -3.863], [-6.555, 4.37, -3.863], [2.185, 4.37, -3.863], [-4.37, 8.74, -2.318], [0.0, 0.0, -2.318], [0.0, 4.37, -2.318], [0.0, 8.74, -2.318], [-4.37, 4.37, -2.318], [-4.37, 10.925, -0.772], [0.0, 2.185, -0.772], [0.0, 6.555, -0.772], [-4.37, 2.185, -0.772], [-4.37, 6.555, -0.772], [-2.185, 6.555, 0.772], [-2.185, 10.925, 0.772], [-6.555, 6.555, 0.772], [2.185, 6.555, 0.772], [-2.185, 2.185, 0.772], [-2.185, 8.74, 2.318], [-6.555, 4.37, 2.318], [2.185, 4.37, 2.318], [2.185, 8.74, 2.318], [-2.185, 4.37, 2.318], [0.0, 4.37, 3.863], [0.0, 8.74, 3.863], [-4.37, 4.37, 3.863], [-4.37, 8.74, 3.863], [-4.37, 13.11, 3.863], [0.0, 6.555, 5.408], [-4.37, 2.185, 5.408], [-4.37, 6.555, 5.408], [-4.37, 10.925, 5.408], [0.0, 2.185, 5.408], [-6.556, 6.601, 6.935], [2.13, 6.57, 6.98], [-2.186, 2.236, 6.877], [-2.134, 6.6, 7.061], [-2.179, 10.864, 7.012], [-1.504, 4.278, 8.438], [-6.228, 4.398, 8.413], [1.558, 4.368, 8.454], [1.935, 8.866, 8.458], [-1.807, 8.759, 8.717], [0.079, 0.226, 9.441], [-3.951, 7.558, 10.657], [-2.469, 3.094, 10.743], [-4.995, 11.219, 10.817], [0.777, 9.055, 11.018], [-5.09, 4.308, 11.026], [-6.465, 8.875, 11.187], [-0.15, 6.034, 11.313], [-7.662, 6.318, 11.337], [-1.879, 10.449, 11.34], [-1.603, 8.031, 12.354], [-7.466, 3.765, 12.469], [-0.491, 3.688, 12.686], [-2.853, 5.346, 12.579], [-1.359, 0.901, 12.62], [-3.974, 2.421, 12.775], [-4.222, 9.493, 12.835], [-5.348, 6.72, 12.936], [1.964, 6.965, 12.954], [1.943, 4.423, 13.972], [0.405, 8.795, 14.063], [-5.377, 4.327, 14.068], [-2.114, 10.308, 14.26], [-0.698, 6.011, 14.267], [0.745, 1.573, 14.273], [-3.171, 7.546, 14.49], [-4.627, 11.883, 14.516], [-1.937, 3.111, 14.589], [2.611, 9.439, 15.493], [-3.243, 5.139, 15.501], [-4.644, 9.468, 15.59], [1.49, 6.662, 15.801], [-4.391, 2.287, 15.816], [-5.813, 6.703, 15.785], [0.379, 3.897, 16.013], [-1.066, 8.243, 16.107], [-6.9, 3.9, 16.102], [-1.068, 5.813, 17.105], [-2.505, 10.206, 17.119], [0.385, 1.48, 17.098], [-3.609, 7.388, 17.368], [3.66, 7.418, 17.368], [-2.183, 3.03, 17.362], [-6.195, 8.976, 17.629], [1.12, 8.987, 17.615], [-4.71, 4.616, 17.625], [1.102, 6.559, 18.647], [-0.339, 10.931, 18.652], [-6.167, 6.549, 18.65], [-1.446, 8.123, 18.928], [-7.282, 3.768, 18.917], [0.0, 3.761, 18.907], [-2.556, 5.328, 19.193], [-4.012, 9.697, 19.191], [-1.092, 0.969, 19.186], [-3.992, 7.267, 20.217], [3.282, 7.286, 20.21], [-2.539, 2.913, 20.206], [2.187, 4.489, 20.474], [0.75, 8.87, 20.449], [-5.08, 4.488, 20.504], [-0.403, 6.07, 20.745], [-1.832, 10.41, 20.726], [-7.666, 6.064, 20.735], [-1.846, 7.996, 21.845], [-3.25, 12.383, 21.756], [-0.36, 3.644, 21.778], [-4.419, 9.551, 21.975], [-1.476, 0.871, 22.002], [-2.92, 5.165, 22.099]]}}], "notes_on_the_results": {"notes": ["in cell 1 the two interfaces together are rich in the semiconductor's anions, as the search could choose among a face's endings and add atoms; a real contact with fewer to draw on could have another barrier", "the chemical potentials given are in the middle of the range that the two crystals allow; the search could add or remove atoms at those, as if from a reservoir, and the interface energy includes what that gained; had the two crystals been their only source, with pure elements left over, the same cells would give about 1.0 J/m², or less if those elements reacted in turn"]}, "run_times": ["structure search with the learned potential PET-MAD, 2 runs (158 to 213 atoms): 662 to 777 s each on 16 vCPUs (AMD EPYC, Intel Xeon).", "r²SCAN relaxation in our DFT code (213 atoms): 208 s on 60 vCPUs (AMD EPYC).", "r²SCAN single point in our DFT code (213 atoms): 389 s on 60 vCPUs (AMD EPYC).", "r²SCAN relaxation in our DFT code (158 atoms): 181 s on 16 vCPUs (AMD EPYC).", "r²SCAN single point in our DFT code (158 atoms): 165 s on 60 vCPUs (AMD EPYC)."]}